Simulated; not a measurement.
{"formula": "PdSiF6", "space_group": "R-3", "property": "electric field gradients and quadrupole couplings", "method": {"name": "r²SCAN", "program": "dft", "known_error": "In our tests on 74 crystals, none a known magnet or with a U, 83 quadrupole couplings lay typically 10% from the measured ones, but small ones can be far off, and in four salts with nearly degenerate d orbitals Fe's Mössbauer splittings were mostly 1.6 to 3 times too large."}, "notes": ["The gradients are for atoms at rest. Vzz is the tensor's principal value of largest size.", "The gradients are those of the magnetic state, whose order, uneven filling of the orbitals or slight distortion can give a site a gradient or an asymmetry that the structure's symmetry forbids. Where it makes a site's atoms differ, the largest is given.", "The remaining notes are on the crystal's structure and ground state.", "r²SCAN can choose the wrong magnetic order, or give one to a crystal that really has none."], "caution": "The crystal's structure or ground state is in some doubt; see the notes after the results.", "values": {"sites": {"Pd": {"Vzz_1e21_V_per_m2": null}, "Si": {"Vzz_1e21_V_per_m2": -0.092, "asymmetry": 0.0}, "F": {"Vzz_1e21_V_per_m2": 14.4, "asymmetry": 0.32, "Vzz_axis": "at 15° to its shortest bond (to Si)"}}}, "structure": {"cell": {"a": 4.914, "c": 13.374}, "sites": [["Pd", "3a", 0, 0, 0], ["Si", "3b", 0, 0, 0.5], ["F", "18f", -0.0028, 0.2804, 0.5729]], "relaxed_in": "r²SCAN", "starting_structure": "a calculated one from the Alexandria database"}, "ground_state": {"method": "r²SCAN", "program": "dft", "energy_above_hull_meV_per_atom": 0, "magnetic_order": "ferromagnetic", "kind_of_order_is_decided_in_this_method": false}, "notes_on_the_results": {"notes": ["In 10²¹ V/m², Vzz comes out as −0.22 (asymmetry 0.00) at Pd. That isn't given as a value, since it's what is left of large parts that cancel, on which our codes have disagreed.", "By Löwdin's projections, F's p orbital along the axis of Vzz holds 1.77 electrons, and the two across it 1.94 each on average. These counts move charge from anions to cations, so they compare only between sites with like neighbours, and to about 0.03 electron. In our tests an imbalance of under 0.2 electron followed the gradient poorly.", "The remaining notes are on the crystal's structure and ground state.", "The magnetic order is undecided, since the lowest states are too close to rank with confidence.", "The gap depends on the order: in r²SCAN and on the same k-points, another state, with opposed spins and no net moment, has a gap that is 0.05 eV wider.", "Without a U, the gap in r²SCAN of a compound with moments on an open d shell can be several times too narrow."]}, "run_times": {"this_property": ["r²SCAN single point with electric field gradients (8 atoms, 8×8×8 k-mesh, spin-polarised): 23 s on 4 vCPUs (AMD EPYC).", "r²SCAN single point (8 atoms, 8×8×8 k-mesh, spin-polarised): 28 s on 4 vCPUs (AMD EPYC).", "Together these used 3.4 vCPU-minutes."]}}